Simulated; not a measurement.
{"film": "amorphous In–Zn oxide (In:Zn = 1:3)", "defect": "an oxygen vacancy", "method": "Plane-wave PAW DFT in VASP 6.6.1, with the potentials In_d, Ga_d_GW, Zn, O and H, at 450 eV, in a periodic amorphous cell of about 72 metal atoms, made self-consistent at the one k-point (¼, ¼, ¼). Each run begins with a rough one in PBEsol, which in a charged cell gives a BRMIX warning, as it starts from neutral atoms. Every run is a single point at a structure that r²SCAN relaxed in our DFT code, in a cell that a learned potential had quenched. A defect's structure is a minimum from a search about one site. It needn't be the lowest there, nor its charge the stable one. The cell has one defect for about 100 O, and a uniform background cancels any charge. Its O are matched to the perfect film's by the least movement, which also names any vacant site, and a distance from the defect is from the nearest of that site and its H. The O K edge is the absorption of X-rays by one O's 1s electron, in the dipole approximation, as the mean of three polarisations. The cell is made self-consistent, without spin, with a whole 1s electron or half of one taken from that O and from the cell, in the meta-GGA r²SCAN or LAK. With that density held, the empty levels are found at four special k-points. A line's energy is its level, plus the cost in total energy of the whole hole in the same functional, plus one constant for each method, which puts crystalline ZnO's highest peak at 537.6 eV, the median of seven published spectra, which span 1.1 eV. Lines are Gaussians, 1 eV wide at half height, and there are no vibrations or excitations of a second electron. Everything is for 528 to 548 eV. The edge is where the cross-section first reaches 0.25 Mb, the mean energy is weighted by it, and a peak is a maximum that stands out by 3% of the highest. An initial-state shift is the depth of r²SCAN's 1s level with no hole, less the mean in the perfect cell. For that, the levels of the half of the atoms that lie furthest from the defect are aligned with the perfect cell's. The O is the hydroxyl's, or at a vacancy the one within 4 Å whose level the vacancy changes most, up or down. It's compared with the O at the same site of the perfect film. A film's spectrum would be the mean over all its O. The initial-state shifts aren't corrected for the charged defect's periodic images or background. In, Ga and Zn count as bonded to O within 2.65, 2.35 and 2.5 Å, and to H within 2.45, 2.2 and 2.25, and H to O within 1.3.", "film's_making": "The film is modelled by 7 cubic, periodic and stoichiometric cells of 153 atoms, with no surface and no hydrogen of their own. A learned potential cooled each from a melt, at 30 K/ps from 1,900 to 700 K, at no pressure. Most compositions were cooled more slowly, but those like this one then tend to crystallise. 3 more of this film's cells were dropped for beginning to crystallise. r²SCAN relaxed the cells to zero pressure, though a cube keeps a shear stress of about 1 GPa, and aged them: it put a vacancy (neutral, and +2) or a proton at each O, or a hydride beside each metal atom, relaxed, undid that and relaxed again, and kept any form that was over 0.04 eV lower with no O–O or metal–metal bond. A wider search can still find lower ones. A sputtered or ALD film isn't made so, and its structure may differ.", "known_errors": "At three sites in r²SCAN with a whole hole, a 3×3×3 mesh in place of the four k-points changed the cross-section by 1% on average, and moved the edge and peaks by at most 0.1 eV, though a faint peak can come or go. No larger cell was tried, and no second code has repeated a spectrum.", "lab_check": "Six measured peaks of crystalline β-Ga₂O₃, In₂O₃ and Mg(OH)₂ were compared with our nearest ones. On the scale that we had fixed beforehand, from the highest peaks of ZnO and MgO, r²SCAN's with a whole hole were 1.0 eV off on average, or 30% of the peaks' spacing, which misses our bar of 15%. That matched different peaks of MgO, so after seeing the spectra we set the scale here on ZnO alone. On it the miss is 0.5 eV (15%) with a whole hole in either functional, which is no fresh test. Half a hole does as well on the oxides, but gives no separate first peak in the hydroxide. The heights weren't checked, and we found no measured spectrum of a film like these or of a defect.", "series": "O K edges: oxygen vacancies in amorphous In–Zn oxide (In:Zn = 1:3)", "cell": {"name": "cell 4, site 120", "atoms_with_no_defect": "In18 Zn54 O81", "side_Å": 12.36, "film's_density_g/cm³": 6.03}, "charge": "+2", "metals_about_the_vacant_site_in_the_perfect_film": "In2Zn2", "atoms_within_4_Å_of_the_defect_or_described_below,_by_their_numbers_in_this_cell,_xyz_in_Å": "the vacant site: 0.00 0.00 0.00; In 6: -0.67 -0.43 -1.94; O 76: 1.33 -0.11 -1.88; Zn 30: 0.51 0.74 2.42; O 75: 0.07 2.30 1.26; Zn 71: -0.74 2.48 -0.52; In 0: 2.58 -0.53 -0.31; O 151: 2.29 0.50 1.48; O 136: -2.42 -1.27 0.88; O 94: -0.80 -2.54 -1.53; O 140: -0.80 1.72 -2.49; Zn 38: -1.11 -2.03 2.16; O 112: -2.72 -0.41 -1.62; Zn 65: -3.19 0.49 0.30; Zn 22: 1.42 1.81 -2.43; O 74: -0.08 -0.88 3.28; O 118: 2.26 -2.54 -0.02; Zn 56: 2.07 2.51 1.13; Zn 67: 0.52 -3.46 -0.41; O 114: 2.45 2.42 -0.76; O 86: -2.71 2.27 -0.55; In 3: -2.81 -2.44 -0.85; O 142: -0.42 -3.61 1.26", "about_this_form": ["The film doesn't go back once this defect is undone, so its changes include a lasting rearrangement."], "O": "atom 76", "is": "the most changed O within 4 Å", "neighbours_(and_how_many_O_each_metal_has)": "Zn at 2.00 Å (5 O), In at 2.03 Å (5 O), In at 2.05 Å (4 O)", "from_the_defect_Å": 2.31, "in_the_perfect_film": "Zn at 2.07 Å (4 O), In at 2.14 Å (6 O), In at 2.18 Å (6 O), In at 2.18 Å (6 O)", "moved_from_there_Å": 0.63, "initial-state_shift_in_r²SCAN_eV": 0.46, "of_which_the_change_from_the_perfect_film_eV": 0.44, "absorption_in_the_perfect_film": {"cross-section_in_Mb_at_every_0.5_eV_from_528_eV": {"r²SCAN, whole hole": "0.00 0.00 0.00 0.00 0.00 0.01 0.05 0.13 0.28 0.50 0.80 1.08 1.20 1.15 0.94 0.74 0.60 0.49 0.49 0.65 0.80 0.80 0.68 0.62 0.65 0.63 0.51 0.39 0.34 0.31 0.30 0.31 0.32 0.34 0.37 0.37 0.35 0.33 0.34 0.33 0.31", "r²SCAN, half a hole": "0.00 0.00 0.00 0.00 0.01 0.05 0.10 0.20 0.31 0.49 0.72 0.97 1.24 1.28 1.12 0.92 0.70 0.56 0.66 0.87 0.97 0.89 0.78 0.80 0.88 0.82 0.66 0.53 0.45 0.40 0.39 0.38 0.39 0.41 0.42 0.40 0.37 0.38 0.37 0.36 0.35", "LAK, whole hole": "0.00 0.00 0.00 0.00 0.00 0.01 0.05 0.13 0.28 0.49 0.79 1.05 1.18 1.17 0.96 0.74 0.57 0.46 0.46 0.61 0.76 0.76 0.65 0.59 0.62 0.61 0.50 0.38 0.32 0.30 0.29 0.31 0.32 0.33 0.37 0.37 0.34 0.33 0.33 0.32 0.31"}, "peaks_in_eV_(and_Mb)": {"r²SCAN, whole hole": "534.1 (1.21), 538.2 (0.82), 540.1 (0.66), 545.3 (0.37)", "r²SCAN, half a hole": "534.3 (1.30), 538.0 (0.97), 540.1 (0.88)", "LAK, whole hole": "534.2 (1.20), 538.2 (0.77), 540.2 (0.63), 545.3 (0.38)"}, "edge_eV": {"r²SCAN, whole hole": 531.91, "r²SCAN, half a hole": 531.75, "LAK, whole hole": 531.91}, "mean_energy_eV": {"r²SCAN, whole hole": 538.32, "r²SCAN, half a hole": 538.47, "LAK, whole hole": 538.31}}, "absorption_with_the_defect": {"cross-section_in_Mb_at_every_0.5_eV_from_528_eV": {"r²SCAN, whole hole": "0.00 0.00 0.00 0.00 0.03 0.15 0.27 0.35 0.55 0.72 0.69 0.65 0.61 0.61 0.68 0.70 0.66 0.64 0.60 0.61 0.76 0.86 0.83 0.70 0.55 0.50 0.51 0.49 0.44 0.41 0.38 0.33 0.30 0.29 0.30 0.31 0.34 0.37 0.39 0.39 0.36", "r²SCAN, half a hole": "0.00 0.00 0.00 0.01 0.07 0.20 0.34 0.49 0.67 0.73 0.73 0.68 0.62 0.68 0.77 0.76 0.72 0.68 0.64 0.75 0.90 0.98 0.99 0.86 0.73 0.70 0.67 0.62 0.57 0.54 0.46 0.39 0.37 0.35 0.35 0.37 0.39 0.43 0.44 0.40 0.37", "LAK, whole hole": "0.00 0.00 0.00 0.00 0.06 0.20 0.27 0.34 0.56 0.69 0.65 0.63 0.60 0.63 0.68 0.67 0.63 0.61 0.57 0.58 0.72 0.83 0.81 0.69 0.54 0.48 0.49 0.47 0.43 0.40 0.38 0.33 0.30 0.29 0.29 0.31 0.34 0.36 0.38 0.37 0.35"}, "peaks_in_eV_(and_Mb)": {"r²SCAN, whole hole": "532.6 (0.72), 535.3 (0.70), 538.6 (0.87), 547.2 (0.40)", "r²SCAN, half a hole": "532.8 (0.74), 535.1 (0.78), 538.8 (1.00), 546.8 (0.45)", "LAK, whole hole": "532.5 (0.69), 535.2 (0.68), 538.7 (0.84), 547.1 (0.38)"}, "edge_eV": {"r²SCAN, whole hole": 530.9, "r²SCAN, half a hole": 530.68, "LAK, whole hole": 530.71}, "mean_energy_eV": {"r²SCAN, whole hole": 538.43, "r²SCAN, half a hole": 538.5, "LAK, whole hole": 538.39}}, "change_from_the_perfect_film_eV": {"edge": {"r²SCAN, whole hole": -1.01, "r²SCAN, half a hole": -1.07, "LAK, whole hole": -1.2}, "mean energy": {"r²SCAN, whole hole": 0.11, "r²SCAN, half a hole": 0.03, "LAK, whole hole": 0.08}}, "run_times": ["r²SCAN ground state, with core levels and field gradients, in VASP, 2 runs (152 to 153 atoms): 417 to 427 s each on 16 vCPUs (AMD EPYC).", "r²SCAN single point with a core hole, and its absorption at that density, in VASP, 2 runs (152 to 153 atoms): 1,157 to 1,271 s each on 16 vCPUs (AMD EPYC, Intel Xeon).", "r²SCAN single point with half a core hole, and its absorption at that density, in VASP, 2 runs (152 to 153 atoms): 1,735 to 1,947 s each on 16 vCPUs (AMD EPYC).", "LAK single point with a core hole, and its absorption at that density, in VASP, 2 runs (152 to 153 atoms): 1,065 to 1,242 s each on 16 vCPUs (Intel Xeon).", "LAK ground state, with core levels and field gradients, in VASP, 2 runs (152 to 153 atoms): 448 to 783 s each on 16 vCPUs (AMD EPYC)."]}